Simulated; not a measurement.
{"material": "amorphous SiO₂/largely crystalline HfO₂ with an oxide layer of Y", "family": "dipole layers between amorphous silica and largely crystalline hafnia", "design": {"dopant": "Y", "codopant": null, "share": 50}, "added_cations_1e14_per_cm2": {"Y": 7.26}, "method": "Learned potentials made this structure. NEP89 quenched the two films, and PET-MAD relaxed them, and then, with every mass set to 25 u, melted the middle of the stack at 5000 K, held it at 3200 K for 4.5 ps, cooled it to 1400 K in 9 ps and then to 100 K, and relaxed it. r²SCAN at 500 eV (PAW, Γ point, dipole correction) then relaxed it for up to 12 steps, towards 0.12 eV/Å. Atoms tagged 0 stayed where the potentials put them, and those tagged 2 moved as one body. The undoped stacks' and crystalline oxides' values were calculated beforehand in the DFT code, with the same PAW files. A threshold shift is the vacuum step of a blank, which is the same stack with a layer of HfO₂, less this stack's.", "check_against_measurements": "This method missed its check: for six elements, differences between mean shifts were 0.32 V off, where 0.25 was allowed and predicting no change gives 0.44. That supports a large change's direction, and not its size. The other quantities are unchecked. Measured with Y alone, in other stacks: −0.14 V for 0.1 nm of its oxide, and −0.22 V for 0.7 nm (Zheng et al., IEEE Transactions on Electron Devices, 2022).", "limits": "There is no silicon channel, gate metal or fixed charge, and the layer was put at the interface by hand. The potentials have no explicit long-range electrostatics. PET-MAD's energies favour large dipoles more than r²SCAN's do, so it probably exaggerates differences between layers. The slab's free faces can set its gap. The melt's height is fixed by an assumed volume for each oxide, which the added thickness mostly repeats.", "note": "This is one small glass. Its step scatters from glass to glass by 0.6 to 1.2 V, depending on the layer, so only the mean of many is a prediction. A state's shares are as the DFT code divides it among the atoms, and another division would give other shares.", "zero_of_the_shifts": "The blank only adds HfO₂ to HfO₂, which should shift nothing, yet its vacuum step lies 0.26 ± 0.05 V from that of the stack with no layer, for an unknown cause. So the zero of these shifts is unsure by about that much, and those from the blank were mostly more negative than the measured ones.", "threshold_shift_of_all_cells_V": {"mean": -0.468, "standard_error": 0.07, "cells": 128, "mean_from_the_stack_with_no_layer": -0.203}, "r2SCAN": {"vacuum_step_hafnia_less_silica_eV": -1.833, "slab_gap_eV": 3.786, "highest_filled_state_shares": {"O": 0.95, "Si": 0.03, "Hf": 0.0, "Y": 0.02}, "lowest_empty_state_shares": {"O": 0.4, "Si": 0.0, "Hf": 0.6, "Y": 0.0}, "threshold_shift_V": 0.494, "largest_force_left_eV_per_angstrom": 0.064, "dopants": {"Y": {"effective_coordination_number": 4.72, "oxygen_bond_angstrom": 2.236, "share_of_its_oxygens_on_Si": 0.7, "share_of_its_oxygens_on_Hf": 0.37}}, "Si_O_Si_bridges": 37, "oxygens_on_one_Si": 22, "O_O_bonds": 0}, "structure_from_the_learned_potentials": {"cell_angstrom": [10.5, 10.5, 30.0], "elements": "O Si O O O O Si O O O Si O O O Si O O Si O Si O Si O O O Si O Si Si O Si Si O O O O Si O O O O O Si O O O O O Si Si Si Si O O O O O O O O Si O O Si Si Si O O Si O Si O Hf O O O Hf Hf Hf O O O Hf Hf O O O Hf Hf O O Hf O O O O Hf O O Hf Hf Hf O O O O O O Hf O Hf O O O O O Hf O Hf Hf O Hf O Hf O O O O O O Hf O Hf O O O O O Hf Hf O O O O O O Y O O Y O Y Y Y O O O O Y O O Y O Y", "tags": "10101111011001011011101010001011110111000010000100101010010000010110110022222221112212211212111112211222112221112121212121212121221122121211121111111111111111111111", "positions_angstrom": [[3.242, 2.505, 13.318], [9.276, 6.598, 9.086], [0.719, 9.358, 13.271], [2.996, 5.014, 5.368], [6.941, 1.912, 11.223], [5.925, 6.23, 12.654], [1.681, 2.826, 13.296], [1.044, 1.612, 14.175], [1.563, 6.036, 7.099], [9.008, 6.438, 10.671], [1.722, 8.879, 12.033], [9.256, 2.443, 7.653], [2.486, 1.594, 9.093], [6.379, 9.802, 10.699], [8.118, 1.306, 7.542], [8.886, 0.171, 10.902], [9.757, 6.504, 13.162], [5.619, 5.34, 8.64], [4.014, 1.138, 11.218], [2.976, 0.454, 10.174], [1.374, 4.264, 13.889], [3.418, 9.474, 7.622], [4.842, 3.695, 11.824], [8.483, 7.932, 8.567], [3.246, 8.538, 12.222], [4.455, 5.193, 6.071], [5.246, 6.572, 5.709], [1.819, 4.564, 6.436], [9.307, 0.641, 17.026], [4.248, 5.209, 7.729], [4.536, 2.186, 12.389], [0.315, 3.615, 10.58], [9.271, 3.15, 10.722], [0.611, 5.068, 11.199], [0.328, 7.123, 9.032], [7.127, 4.029, 15.165], [5.164, 9.586, 15.343], [0.892, 7.632, 11.437], [0.644, 3.569, 8.94], [4.739, 2.2, 7.786], [10.146, 8.079, 6.658], [4.772, 8.794, 7.047], [5.877, 4.91, 11.719], [6.522, 4.073, 8.12], [7.016, 1.912, 6.508], [3.622, 9.763, 9.225], [6.17, 6.789, 8.167], [0.398, 0.893, 17.23], [5.922, 2.996, 7.029], [5.887, 7.631, 6.794], [7.374, 0.523, 10.425], [8.675, 8.676, 7.142], [1.701, 10.278, 11.037], [8.685, 10.321, 7.19], [1.102, 2.612, 11.684], [0.257, 4.085, 6.333], [2.465, 3.141, 6.957], [8.787, 2.192, 13.128], [2.119, 8.528, 7.476], [7.323, 1.287, 8.957], [10.026, 3.853, 7.786], [3.101, 0.407, 6.89], [5.366, 3.873, 5.769], [3.898, 3.99, 17.062], [0.922, 7.451, 7.538], [8.09, 2.835, 11.843], [7.391, 4.316, 12.077], [9.201, 5.213, 8.187], [10.344, 6.431, 11.66], [5.595, 5.479, 10.223], [3.167, 1.871, 7.637], [7.318, 8.254, 6.304], [9.685, 2.447, 23.102], [8.33, 9.451, 24.562], [3.079, 5.947, 24.572], [8.33, 5.946, 24.564], [9.698, 5.946, 23.095], [7.028, 4.194, 24.201], [9.698, 9.448, 23.094], [9.542, 6.041, 20.958], [1.334, 7.969, 19.547], [6.844, 3.773, 19.167], [1.783, 7.696, 24.202], [7.035, 7.697, 24.194], [1.802, 2.626, 20.508], [8.271, 0.711, 22.612], [5.88, 2.449, 24.63], [1.232, 4.968, 15.746], [8.225, 7.645, 20.457], [3.022, 4.189, 22.621], [9.518, 4.581, 18.854], [1.775, 0.699, 24.209], [9.127, 9.412, 20.985], [3.776, 9.444, 20.916], [5.135, 2.892, 16.944], [3.974, 7.217, 18.696], [3.033, 7.343, 16.82], [0.628, 2.447, 24.632], [5.55, 4.194, 22.817], [5.319, 2.264, 19.073], [2.963, 4.143, 20.548], [4.446, 5.947, 23.1], [0.302, 4.194, 22.819], [5.89, 5.952, 24.622], [1.756, 5.717, 20.522], [9.178, 2.474, 20.909], [3.034, 7.699, 22.618], [5.549, 0.701, 22.818], [4.433, 2.448, 23.109], [3.682, 1.158, 18.687], [2.747, 0.826, 20.423], [4.318, 5.948, 20.957], [5.891, 9.446, 24.624], [9.338, 9.635, 16.322], [5.56, 7.699, 22.806], [8.381, 1.878, 16.614], [7.028, 0.7, 24.201], [7.05, 5.922, 20.652], [4.445, 9.449, 23.102], [0.389, 9.412, 18.439], [3.071, 2.45, 24.59], [3.057, 7.604, 20.486], [8.272, 4.188, 22.613], [8.329, 4.307, 20.45], [0.638, 5.95, 24.626], [1.776, 9.008, 17.021], [3.079, 9.45, 24.574], [4.419, 2.528, 20.91], [0.302, 0.701, 22.818], [3.02, 0.711, 22.623], [5.725, 6.131, 19.127], [5.686, 9.138, 13.899], [1.777, 4.194, 24.208], [8.322, 2.449, 24.581], [1.649, 6.876, 15.268], [0.312, 7.698, 22.809], [6.666, 8.018, 19.28], [8.285, 7.699, 22.608], [8.396, 0.717, 20.427], [0.324, 6.136, 19.181], [6.597, 0.966, 19.8], [0.638, 9.444, 24.625], [4.075, 4.228, 18.736], [9.432, 7.711, 18.701], [5.631, 1.658, 13.395], [3.867, 5.432, 16.361], [2.257, 1.08, 16.102], [6.472, 10.174, 16.177], [4.054, 0.256, 15.398], [7.781, 5.705, 14.032], [1.086, 0.025, 19.855], [6.476, 1.905, 15.262], [10.275, 0.731, 12.368], [10.293, 8.013, 14.842], [4.677, 8.246, 16.17], [1.535, 5.877, 17.653], [8.234, 7.403, 15.274], [8.964, 0.084, 18.57], [5.356, 8.441, 12.006], [9.815, 5.048, 15.9], [2.484, 3.296, 16.571], [7.43, 8.31, 17.036], [6.827, 6.052, 17.512], [8.129, 4.246, 17.058]]}, "structure_after_r2SCAN": {"cell_angstrom": [10.5, 10.5, 30.0], "elements": "O Si O O O O Si O O O Si O O O Si O O Si O Si O Si O O O Si O Si Si O Si Si O O O O Si O O O O O Si O O O O O Si Si Si Si O O O O O O O O Si O O Si Si Si O O Si O Si O Hf O O O Hf Hf Hf O O O Hf Hf O O O Hf Hf O O Hf O O O O Hf O O Hf Hf Hf O O O O O O Hf O Hf O O O O O Hf O Hf Hf O Hf O Hf O O O O O O Hf O Hf O O O O O Hf Hf O O O O O O Y O O Y O Y Y Y O O O O Y O O Y O Y", "tags": "10101111011001011011101010001011110111000010000100101010010000010110110022222221112212211212111112211222112221112121212121212121221122121211121111111111111111111111", "positions_angstrom": [[3.206, 2.46, 13.321], [9.276, 6.598, 9.086], [0.69, 9.424, 13.243], [2.996, 5.014, 5.368], [6.914, 1.951, 11.188], [5.886, 6.26, 12.633], [1.665, 2.869, 13.245], [0.965, 1.706, 14.137], [1.563, 6.036, 7.099], [9.011, 6.465, 10.674], [1.707, 8.938, 12.027], [9.256, 2.443, 7.653], [2.486, 1.594, 9.093], [6.355, 9.826, 10.677], [8.118, 1.306, 7.542], [8.859, 0.199, 10.904], [9.79, 6.567, 13.141], [5.619, 5.34, 8.64], [4.008, 1.157, 11.196], [2.975, 0.46, 10.164], [1.408, 4.333, 13.786], [3.418, 9.474, 7.622], [4.782, 3.726, 11.855], [8.483, 7.932, 8.567], [3.226, 8.612, 12.268], [4.455, 5.193, 6.071], [5.246, 6.572, 5.709], [1.819, 4.564, 6.436], [9.27, 0.786, 16.905], [4.248, 5.209, 7.729], [4.503, 2.194, 12.377], [0.306, 3.655, 10.564], [9.26, 3.202, 10.721], [0.619, 5.111, 11.163], [0.328, 7.123, 9.032], [7.098, 4.143, 15.059], [5.141, 9.671, 15.237], [0.91, 7.678, 11.41], [0.644, 3.569, 8.94], [4.739, 2.2, 7.786], [10.146, 8.079, 6.658], [4.772, 8.794, 7.047], [5.828, 4.929, 11.716], [6.522, 4.073, 8.12], [7.016, 1.912, 6.508], [3.622, 9.763, 9.225], [6.17, 6.789, 8.167], [0.363, 1.015, 17.107], [5.922, 2.996, 7.029], [5.887, 7.631, 6.794], [7.35, 0.545, 10.423], [8.675, 8.676, 7.142], [1.689, 10.311, 11.016], [8.685, 10.321, 7.19], [1.099, 2.645, 11.648], [0.257, 4.085, 6.333], [2.465, 3.141, 6.957], [8.735, 2.229, 13.108], [2.119, 8.528, 7.476], [7.323, 1.287, 8.957], [10.026, 3.853, 7.786], [3.101, 0.407, 6.89], [5.366, 3.873, 5.769], [3.851, 4.098, 16.945], [0.922, 7.451, 7.538], [8.058, 2.874, 11.813], [7.347, 4.346, 12.041], [9.201, 5.213, 8.187], [10.364, 6.476, 11.639], [5.542, 5.473, 10.217], [3.167, 1.871, 7.637], [7.318, 8.254, 6.304], [9.576, 2.619, 22.963], [8.222, 9.623, 24.423], [2.971, 6.119, 24.433], [8.221, 6.118, 24.425], [9.589, 6.118, 22.956], [6.92, 4.366, 24.062], [9.589, 9.62, 22.954], [9.464, 6.217, 20.819], [1.251, 8.124, 19.413], [6.798, 3.88, 19.047], [1.674, 7.869, 24.063], [6.926, 7.87, 24.054], [1.74, 2.784, 20.344], [8.163, 0.883, 22.473], [5.772, 2.621, 24.491], [1.228, 5.051, 15.634], [8.145, 7.8, 20.316], [2.913, 4.361, 22.482], [9.455, 4.741, 18.73], [1.667, 0.871, 24.07], [9.05, 9.569, 20.846], [3.692, 9.606, 20.783], [5.086, 3.004, 16.827], [3.883, 7.36, 18.566], [2.995, 7.463, 16.667], [0.519, 2.619, 24.492], [5.442, 4.367, 22.678], [5.265, 2.391, 18.962], [2.887, 4.301, 20.408], [4.337, 6.119, 22.96], [0.193, 4.367, 22.68], [5.781, 6.124, 24.483], [1.679, 5.871, 20.381], [9.111, 2.64, 20.785], [2.925, 7.871, 22.479], [5.441, 0.873, 22.678], [4.325, 2.62, 22.97], [3.64, 1.275, 18.559], [2.672, 0.98, 20.28], [4.238, 6.118, 20.825], [5.782, 9.618, 24.484], [9.279, 9.78, 16.215], [5.452, 7.871, 22.666], [8.358, 2.036, 16.517], [6.92, 0.872, 24.062], [6.978, 6.07, 20.508], [4.336, 9.621, 22.962], [0.314, 9.546, 18.291], [2.963, 2.622, 24.451], [2.973, 7.766, 20.341], [8.164, 4.36, 22.474], [8.262, 4.46, 20.31], [0.53, 6.123, 24.487], [1.665, 9.084, 16.847], [2.97, 9.622, 24.434], [4.351, 2.694, 20.778], [0.193, 0.874, 22.679], [2.912, 0.883, 22.484], [5.645, 6.288, 19.002], [5.713, 9.169, 13.83], [1.668, 4.366, 24.069], [8.213, 2.621, 24.442], [1.653, 6.946, 15.129], [0.204, 7.87, 22.67], [6.582, 8.165, 19.145], [8.176, 7.871, 22.469], [8.346, 0.88, 20.296], [0.257, 6.293, 19.04], [6.538, 1.101, 19.705], [0.529, 9.616, 24.486], [4.018, 4.362, 18.609], [9.346, 7.865, 18.552], [5.621, 1.665, 13.349], [3.797, 5.534, 16.234], [2.228, 1.173, 15.982], [6.418, 10.315, 16.073], [3.965, 0.262, 15.268], [7.785, 5.809, 13.939], [1.033, 0.174, 19.694], [6.481, 2.024, 15.179], [10.24, 0.78, 12.351], [10.292, 8.103, 14.824], [4.7, 8.331, 16.1], [1.476, 6.017, 17.529], [8.235, 7.472, 15.219], [8.922, 0.257, 18.452], [5.321, 8.456, 11.952], [9.812, 5.118, 15.787], [2.434, 3.398, 16.482], [7.353, 8.42, 16.91], [6.758, 6.164, 17.409], [8.087, 4.382, 16.944]]}, "run_times": ["melt and quench of 2 cells with the learned potential PET-MAD, 64 runs (164 atoms): 2,638 to 8,267 s each on 4 vCPUs (AMD EPYC, Intel Xeon).", "r²SCAN relaxation, 128 runs (164 atoms): 107 to 719 s each on 16 vCPUs (AMD EPYC, Intel Xeon).", "HSE06 single point, 4 runs (164 atoms): 399 to 619 s each on 16 vCPUs (AMD EPYC, Intel Xeon)."]}